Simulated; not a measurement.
{"formula": "Ba2IrCu", "space_group": "Amm2", "property": "electric field gradients and quadrupole couplings", "method": {"name": "r²SCAN", "program": "dft", "known_error": "These runs use's own PAW data, which differ from the ground state's."}, "notes": ["The gradients are for atoms at rest. Vzz is the tensor's principal value of largest size. A coupling is the size of eQVzz/h, for the isotope's tabulated quadrupole moment Q (Stone, IAEA, INDC(NDS)-0833, 2021). A site's number counts its element's sites in the structure's order.", "Spin–orbit coupling is left out, which can move the gradients at and beside Ir. In our tests it moved some heavy elements' by next to nothing, and Bi's in Bi₂Se₃ by over half."], "caution": "Some of these results are doubtful; see the notes after them.", "structure": {"cell": {"a": 4.663, "b": 4.725, "c": 10.772}, "sites": [["Ba", "2a", 0, 0, 0], ["Ba", "2b", 0.5, 0, 0.2904], ["Ir", "2a", 0, 0, 0.6793], ["Cu", "2b", 0.5, 0, 0.605]], "relaxed_in": "r²SCAN", "starting_structure": "a calculated one from the Alexandria database"}, "values": {"sites": {"Ba1": {"Vzz_1e21_V_per_m2": 4.16, "asymmetry": 0.2, "isotope": "137Ba", "quadrupole_coupling_size_MHz": 23.7, "highest_NQR_line_MHz": 12.0}, "Ba2": {"Vzz_1e21_V_per_m2": -8.89, "asymmetry": 0.14, "isotope": "137Ba", "quadrupole_coupling_size_MHz": 50.7, "highest_NQR_line_MHz": 25.5}, "Ir": {"Vzz_1e21_V_per_m2": -23.3, "asymmetry": 0.6, "Vzz_axis": "along a", "isotope": "191Ir", "quadrupole_coupling_size_MHz": 459, "highest_NQR_line_MHz": 243}, "Cu": {"Vzz_1e21_V_per_m2": -6.21, "asymmetry": 0.18, "isotope": "63Cu", "quadrupole_coupling_size_MHz": 33.1, "highest_NQR_line_MHz": 16.6}}}, "ground_state": {"method": "r²SCAN", "program": "dft", "energy_above_hull_meV_per_atom": 68, "magnetic_order": "none"}, "notes_on_the_results": {"notes": ["By Löwdin's projections in the DFT code, Ir's d orbitals hold 8.34 electrons, and dxy + dx²−y² − (dxz + dyz)/2 − dz² is +0.12, with z along the axis of Vzz. These counts move charge from anions to cations, so they compare only between sites with like neighbours, and to about 0.03 electron. A positive imbalance makes Vzz more positive, but uneven p orbitals, which aren't counted, often outweigh it.", "The gradient at Ir is less sure than the known error says.", "At Ba1, Ba2 and Cu, a coarser mesh of k-points may change the gradient by up to a quarter, or by 0.04 × 10²¹ V/m² where it is small.", "The remaining notes are on the crystal's structure and ground state.", "Another structure of this formula, one from OQMD in space group R3m, lies 61 meV per atom below the crystal.", "Spin–orbit coupling takes the ground state's density of states at the Fermi level from 0.24 to 0.35 per eV per atom."]}, "run_times": {"this_property": ["r²SCAN single point with electric field gradients (4 atoms, 8,712 k-points): 6.2 min on 4 vCPUs (Intel Xeon).", "r²SCAN single point with electric field gradients on a coarser k-mesh as a check (4 atoms, 3,360 k-points): 2.1 min on 4 vCPUs (Intel Xeon).", "r²SCAN single point (4 atoms, 1,792 k-points): 87 s on 4 vCPUs (Intel Xeon).", "Together these used 39 vCPU-minutes."]}}